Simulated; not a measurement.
{"material": "PdSb on CdSe(0001)", "family": "metallic compounds on III–V and II–VI semiconductors", "design": {"semiconductor": "CdSe", "face": "(0001)", "contact": "PdSb"}, "name": "PdSb on CdSe(0001)", "semiconductor": "CdSe", "semiconductor_face": "(0001)", "contact": "PdSb", "contact_structure": "relaxed from COD 1538673", "contact_space_group": "P6_3/mmc", "spin": "none, so any magnetic order is left out", "terminating_element": null, "segregated_element": null, "method": "Periodic cells of alternating semiconductor and contact, each with two interfaces and its own orientation of the contact, which takes the strain. The learned potential PET-MAD chose each cell's endings and arrangement. Our DFT code then relaxed all but the semiconductor's middle in r²SCAN (PAW, 480 eV). A barrier joins r²SCAN's Fermi level to the bulk's HSE06 band edges through the electrostatic potential in that middle, with spin–orbit coupling in the valence edge. It is the named face's, and the interface energy is the mean of that face's and the opposite one's. The interface energy is against the bulk semiconductor and the strained contact, whose strain energy is the learned potential's, at the chemical potentials given, which are in the middle of any range that is left free, and against the pure element for any added atoms. That with no reservoir has each cell at the potentials that favour it least, of those that the two crystals allow. A relaxation has settled once its forces are under 0.12 eV/Å and the next step promises under 0.03 eV, or once they are under 0.35 eV/Å and two steps have gained under 0.03 eV.", "check_against_measurements": {"summary": "This method failed its comparison with measurements on such contacts. Against 47 published barriers of cleanly laid contacts on III–V crystals, nearly all pure metals and two on an antimony-covered face, it was 0.30 eV off (root mean square), and 0.19 eV too low on average. The difference between two contacts on one crystal was 0.22 eV off, which is worse than the 0.17 eV of predicting none, though the difference between two semiconductors under one metal did beat that. These compounds, the ordered alloys and interface energies are unchecked. So these values are this method's, and aren't known to be a real contact's.", "properties": {}}, "notes": ["with one cell, the barrier is that of the arrangement found, and another search could give a different one", "on this polar face the barrier is rough, as the potential's slope in the semiconductor's middle is followed in a straight line to the face", "every interface is clean and at 0 K; the search lets the outer 3 to 4 Å of each crystal mix, which for a reactive metal can take up most or all of the contact, as that may be only 11 Å thick", "the search is short and can miss the lowest arrangement, and the barriers have no image lowering or band bending", "the k-mesh is shifted to leave out the zone's centre, so states at a band's very edge aren't sampled; a negative barrier means that the Fermi level lies in the band, and its size is rough", "VASP supplied the band edges' small steps from the k-mesh to the true extrema, and the spin–orbit shift", "the search could add or remove outer atoms, so the element that meets the contact needn't be the one that usually ends this face", "the comparison with measurements above has no II–VI crystal; in a separate one, electron barriers on ZnS, ZnTe and CdTe were nearly 0.4 eV too low"], "caution": "Some of these results are doubtful; see the notes after them.", "electron_barrier_eV": 0.05, "hole_barrier_eV": 1.36, "hse06_band_gap_eV": 1.41, "interface_energy_J_per_m2": 0.64, "interface_energy_with_no_reservoir_J_per_m2": 0.78, "values_are": "means over the cells", "cells_without_a_result": 0, "barrier_standard_error_eV": 0.14, "barrier_standard_error_is": "from the 0.14 eV by which such a contact's cells usually scatter", "chemical_potentials_against_the_elements_eV": {"Cd": -0.76, "Se": -0.76, "Pd": -0.44, "Sb": -0.44}, "cells": [{"contact_face": "(0001)", "contact_strains_percent": [5.8, 5.8], "area_angstrom2": 49.1, "formula": "Cd24Pd20Sb18Se24", "electron_barrier_eV": 0.05, "hole_barrier_eV": 1.36, "interface_energy_J_per_m2": 0.64, "rough_electron_barrier_at_the_opposite_face_eV": 0.38, "k_mesh": [4, 4, 1], "largest_force_eV_per_angstrom": 0.07, "relaxation_settled": true, "thickest_mixed_layer_angstrom": 0.0, "contact_atoms": 38, "contact_atoms_over_3.6_angstrom_from_the_semiconductors": 28, "structure_from_the_learned_potential": {"lattice_angstrom": [[0.0, 7.528, 0.0], [-6.519, -3.764, 0.0], [-0.278, 0.183, 44.933]], "species": ["Pd", "Pd", "Pd", "Pd", "Sb", "Sb", "Sb", "Pd", "Pd", "Pd", "Se", "Se", "Se", "Cd", "Cd", "Cd", "Se", "Se", "Se", "Cd", "Cd", "Cd", "Se", "Se", "Se", "Cd", "Cd", "Cd", "Se", "Se", "Se", "Cd", "Cd", "Cd", "Se", "Se", "Se", "Cd", "Cd", "Cd", "Se", "Se", "Se", "Cd", "Cd", "Cd", "Se", "Se", "Se", "Cd", "Cd", "Cd", "Se", "Se", "Se", "Cd", "Cd", "Cd", "Pd", "Sb", "Sb", "Sb", "Pd", "Pd", "Pd", "Sb", "Sb", "Sb", "Pd", "Pd", "Pd", "Sb", "Sb", "Sb", "Pd", "Pd", "Pd", "Sb", "Sb", "Sb", "Pd", "Pd", "Pd", "Sb", "Sb", "Sb"], "cartesian_positions_angstrom": [[-6.066, -1.406, -17.943], [-1.853, 5.955, -17.942], [-4.476, 2.55, -17.921], [-2.116, 1.233, -16.949], [-6.38, 3.683, -16.346], [-2.138, 3.817, -16.267], [-4.368, -0.055, -16.291], [-2.143, -1.214, -15.303], [-0.012, 2.472, -15.306], [-4.257, 2.458, -15.263], [-2.184, -1.238, -12.837], [-0.01, 2.527, -12.84], [-4.342, 2.518, -12.805], [-0.009, 7.545, -11.972], [-4.357, 0.005, -11.951], [-2.172, 3.787, -11.951], [-0.001, 0.007, -9.302], [-4.347, 0.005, -9.286], [-2.172, 3.772, -9.286], [-6.52, -1.252, -8.417], [-2.17, 6.282, -8.417], [-4.348, 2.517, -8.42], [-6.519, -1.255, -5.757], [-2.173, 6.273, -5.757], [-4.346, 2.509, -5.757], [-4.346, 0.0, -4.877], [0.0, 0.0, -4.877], [-2.173, 3.764, -4.877], [-4.346, 0.0, -2.212], [0.0, 0.0, -2.212], [-2.173, 3.764, -2.212], [-6.519, -1.255, -1.332], [-2.173, 6.273, -1.332], [-4.346, 2.509, -1.332], [-6.519, -1.255, 1.332], [-2.173, 6.273, 1.332], [-4.346, 2.509, 1.332], [-4.346, 0.0, 2.212], [0.0, 0.0, 2.212], [-2.173, 3.764, 2.212], [-4.346, 0.0, 4.877], [0.0, 0.0, 4.877], [-2.173, 3.764, 4.877], [-6.519, -1.255, 5.757], [-2.173, 6.273, 5.757], [-4.346, 2.509, 5.757], [-6.544, -1.278, 8.433], [-2.15, 6.25, 8.433], [-4.346, 2.528, 8.433], [-4.347, -0.009, 9.144], [-2.173, 3.754, 9.338], [-6.519, 3.754, 9.338], [-4.357, -0.016, 11.855], [-2.183, 3.75, 12.005], [-0.01, 7.514, 12.005], [-0.006, 2.498, 12.975], [-4.356, 2.489, 12.97], [-2.189, -1.265, 12.97], [-4.356, -0.014, 14.605], [-0.117, 5.069, 15.119], [-4.354, 4.881, 15.127], [-2.075, 1.302, 15.119], [-6.457, -1.223, 16.104], [-4.356, 2.408, 16.107], [-2.255, -1.223, 16.106], [-2.184, 3.754, 17.503], [-6.527, -3.774, 17.508], [-4.356, -0.009, 17.638], [-6.526, -1.265, 18.88], [-2.182, -1.277, 18.881], [-4.36, 2.5, 18.889], [-4.366, -2.525, 20.265], [-6.543, 1.246, 20.266], [-2.186, 1.246, 20.232], [-6.562, -1.274, 21.578], [-2.216, -1.232, 21.578], [-4.362, 2.48, 21.597], [-6.513, -3.785, 22.935], [-2.195, 3.765, 22.911], [-4.374, -0.007, 22.93], [-6.509, -1.26, 24.281], [-2.168, -1.284, 24.278], [-4.349, 2.499, 24.324], [-4.337, -2.475, 25.644], [-6.56, 1.227, 25.653], [-2.163, 1.24, 25.411]]}, "structure_relaxed_in_r2scan": {"lattice_angstrom": [[0.0, 7.528, 0.0], [-6.519, -3.764, 0.0], [-0.432, 0.279, 44.912]], "species": ["Pd", "Pd", "Pd", "Pd", "Sb", "Sb", "Sb", "Pd", "Pd", "Pd", "Se", "Se", "Se", "Cd", "Cd", "Cd", "Se", "Se", "Se", "Cd", "Cd", "Cd", "Se", "Se", "Se", "Cd", "Cd", "Cd", "Se", "Se", "Se", "Cd", "Cd", "Cd", "Se", "Se", "Se", "Cd", "Cd", "Cd", "Se", "Se", "Se", "Cd", "Cd", "Cd", "Se", "Se", "Se", "Cd", "Cd", "Cd", "Se", "Se", "Se", "Cd", "Cd", "Cd", "Pd", "Sb", "Sb", "Sb", "Pd", "Pd", "Pd", "Sb", "Sb", "Sb", "Pd", "Pd", "Pd", "Sb", "Sb", "Sb", "Pd", "Pd", "Pd", "Sb", "Sb", "Sb", "Pd", "Pd", "Pd", "Sb", "Sb", "Sb"], "cartesian_positions_angstrom": [[-5.944, -1.642, -17.926], [-1.538, 5.955, -17.931], [-4.588, 2.523, -17.878], [-2.164, 1.268, -16.966], [-6.424, 3.697, -16.21], [-2.138, 3.846, -16.279], [-4.416, -0.009, -16.311], [-2.208, -1.187, -15.327], [-0.039, 2.499, -15.319], [-4.226, 2.49, -15.231], [-2.238, -1.206, -12.843], [-0.058, 2.565, -12.839], [-4.389, 2.555, -12.77], [-0.064, 7.58, -11.965], [-4.403, 0.032, -11.937], [-2.213, 3.826, -11.933], [-0.017, 0.018, -9.292], [-4.362, 0.015, -9.273], [-2.185, 3.784, -9.269], [-6.534, -1.242, -8.416], [-2.184, 6.294, -8.416], [-4.365, 2.529, -8.421], [-6.519, -1.255, -5.757], [-2.173, 6.273, -5.757], [-4.346, 2.509, -5.757], [-4.346, 0.0, -4.877], [0.0, 0.0, -4.877], [-2.173, 3.764, -4.877], [-4.346, 0.0, -2.212], [0.0, 0.0, -2.212], [-2.173, 3.764, -2.212], [-6.519, -1.255, -1.332], [-2.173, 6.273, -1.332], [-4.346, 2.509, -1.332], [-6.519, -1.255, 1.332], [-2.173, 6.273, 1.332], [-4.346, 2.509, 1.332], [-4.346, 0.0, 2.212], [0.0, 0.0, 2.212], [-2.173, 3.764, 2.212], [-4.346, 0.0, 4.877], [0.0, 0.0, 4.877], [-2.173, 3.764, 4.877], [-6.519, -1.255, 5.757], [-2.173, 6.273, 5.757], [-4.346, 2.509, 5.757], [-6.553, -1.28, 8.422], [-2.144, 6.246, 8.422], [-4.35, 2.536, 8.422], [-4.346, -0.01, 9.119], [-2.175, 3.754, 9.364], [-6.521, 3.755, 9.363], [-4.372, -0.005, 11.817], [-2.201, 3.752, 12.029], [-0.018, 7.524, 12.028], [-0.009, 2.517, 12.992], [-4.377, 2.481, 13.005], [-2.216, -1.251, 12.97], [-4.359, -0.023, 14.535], [-0.131, 5.069, 15.16], [-4.362, 4.87, 15.196], [-2.073, 1.278, 15.18], [-6.42, -1.212, 16.144], [-4.345, 2.344, 16.152], [-2.31, -1.208, 16.177], [-2.184, 3.762, 17.521], [-6.546, -3.805, 17.518], [-4.371, -0.004, 17.755], [-6.58, -1.254, 18.929], [-2.163, -1.301, 18.935], [-4.385, 2.548, 18.943], [-4.427, -2.509, 20.3], [-6.603, 1.266, 20.297], [-2.232, 1.267, 20.222], [-6.683, -1.241, 21.637], [-2.315, -1.165, 21.622], [-4.453, 2.521, 21.655], [-6.543, -3.79, 22.98], [-2.264, 3.758, 22.903], [-4.397, 0.018, 22.942], [-6.373, -1.349, 24.294], [-2.122, -1.381, 24.282], [-4.241, 2.433, 24.396], [-4.23, -2.525, 25.719], [-6.504, 1.123, 25.621], [-2.032, 1.156, 25.421]]}}], "notes_on_the_results": {"notes": ["at electron barriers under 0.16 eV the Fermi level is inside r²SCAN's own conduction band, whose electrons may hold the barrier up", "the search could add or remove atoms at the chemical potentials given, as if from a reservoir, and the interface energy includes what that gained; had the two crystals been their only source, with pure elements left over, the same cells would give 0.78 J/m², or less if those elements reacted in turn", "the calculated gap is 0.2 to 0.4 eV narrower than the measured one"]}, "run_times": ["structure search with the learned potential PET-MAD (86 atoms): 627 s on 16 vCPUs (AMD EPYC).", "r²SCAN relaxation in our DFT code (86 atoms): 127 s on 16 vCPUs (AMD EPYC).", "r²SCAN single point in our DFT code (86 atoms): 361 s on 16 vCPUs (AMD EPYC)."]}